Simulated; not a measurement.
{"formula": "V12GaGe3", "space_group": "Pmmm", "property": "magnetic ground state among collinear orders", "method": {"name": "r²SCAN", "program": "dft", "known_error": "On metals of V to Ni other than oxides and halides in our tests, it told rightly whether a magnet has a net moment or is an antiferromagnet in 82 of 96, made strong magnets' net moments 14% too large on average, and gave moments to 13 of 22 that have no magnetic order. Its competing phases and elements may have used any of our builds. Put on one zero, their energies agreed within 0.13 meV per atom in nine of ten, but about one magnetic run in fifty ended in another state."}, "notes": ["The moments are spins alone, and a site's is that within a sphere whose radius is about 0.4 of its atom's shortest bond.", "A label such as V1 counts that element's sites, in the structure's order.", "Moments that are too large can reverse the polarisation's sign, as they do in iron.", "In our tests r²SCAN made most magnetic metals' net moments too large, a few by over half. A weak moment can be several times too large, and even a large one may not be real."], "caution": "Some of these results are doubtful; see the notes after them.", "structure": {"cell": {"a": 4.739, "b": 4.742, "c": 9.483}, "sites": [["V", "2i", 0.2489, 0, 0], ["V", "2j", 0.2498, 0, 0.5], ["V", "2r", 0, 0.5, 0.1247], ["V", "2r", 0, 0.5, 0.3738], ["V", "4v", 0.5, 0.2496, 0.2512], ["Ga", "1f", 0.5, 0.5, 0], ["Ge", "1h", 0.5, 0.5, 0.5], ["Ge", "2q", 0, 0, 0.2504]], "relaxed_in": "r²SCAN", "starting_structure": "a calculated one from the Alexandria database"}, "values": {"magnetic_order": "ferromagnetic", "kind_of_order_is_decided_in_this_method": true, "net_moment_μB_per_formula_unit": 3.39, "magnetisation_T": 0.19, "site_moments_μB": {"V1": 0.27, "V2": 0.16, "V3": 0.25, "V4": 0.16, "V5": 0.21}, "spin_polarisation_at_fermi_level_percent": -35, "list_of_orders": [{"order": "parallel spins", "energy_meV_per_magnetic_atom": 0}, {"order": "no moments", "energy_meV_per_magnetic_atom": 6.2}]}, "ground_state": {"method": "r²SCAN", "program": "dft", "energy_above_hull_meV_per_atom": 14}, "notes_on_the_results": {"notes": ["By their coarse meshes of k-points, the list's energies can be several meV off.", "The polarisation is averaged over about 0.1 eV, and is negative since it favours the minority spin.", "DFT often gives a metal weak moments that the real one lacks, so this one's may not be real.", "This is the lowest state found from ten collinear starts. The list's distances and energies, per V, are from rougher runs with fewer k-points, on the structure relaxed from parallel spins. With the full k-points, and relaxed only where that promised a gain, the best other state lies 5.0 meV per V higher."]}}